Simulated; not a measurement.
{"formula": "Mg2TiO4", "space_group": "Imma", "property": "electric field gradients and quadrupole couplings", "method": {"name": "r²SCAN", "program": "dft", "known_error": "In our tests on 74 crystals, 83 quadrupole couplings of various elements lay typically 10% from the measured ones, and within 25% four times in five, though small ones can be far off."}, "notes": ["The gradients are for atoms at rest. Vzz is the tensor's principal value of largest size. A coupling is the size of eQVzz/h, for the isotope's tabulated quadrupole moment Q (Stone, IAEA, INDC(NDS)-0833, 2021). A site's number counts its element's sites in the structure's order.", "The remaining notes are on the crystal's structure and ground state.", "In a wide-gap oxide of Ti, V, Nb, Ta, Mo or W, the gap in r²SCAN is typically 0 to 15% below the measured edge of absorption, by our tests."], "caution": "The crystal's structure or ground state is in some doubt; see the notes after the results.", "values": {"sites": {"Mg1": {"Vzz_1e21_V_per_m2": 1.1, "asymmetry": 0.37, "isotope": "25Mg", "quadrupole_coupling_size_MHz": 5.3, "highest_NQR_line_MHz": 1.55}, "Mg2": {"Vzz_1e21_V_per_m2": 0.54, "asymmetry": 0.55, "isotope": "25Mg", "quadrupole_coupling_size_MHz": 2.59, "highest_NQR_line_MHz": 0.737}, "Ti": {"Vzz_1e21_V_per_m2": -5.88, "asymmetry": 0.36, "Vzz_axis": "towards a neighbouring O", "isotope": "49Ti", "quadrupole_coupling_size_MHz": 35.1, "highest_NQR_line_MHz": 7.43}, "O1": {"Vzz_1e21_V_per_m2": 0.81, "asymmetry": 0.09, "isotope": "17O", "quadrupole_coupling_size_MHz": 0.501, "highest_NQR_line_MHz": 0.15}, "O2": {"Vzz_1e21_V_per_m2": -2.81, "asymmetry": 0.13, "isotope": "17O", "quadrupole_coupling_size_MHz": 1.74, "highest_NQR_line_MHz": 0.521}}}, "structure": {"cell": {"a": 5.932, "b": 5.97, "c": 8.461}, "sites": [["Mg", "4c", 0.25, 0.25, 0.25], ["Mg", "4e", 0, 0.25, 0.636], ["Ti", "4a", 0, 0, 0], ["O", "8h", 0, 0.0147, 0.2272], ["O", "8i", 0.2247, 0.25, 0.0021]], "relaxed_in": "r²SCAN", "starting_structure": "a calculated one from the Materials Project"}, "ground_state": {"method": "r²SCAN", "program": "dft", "energy_above_hull_meV_per_atom": 26, "magnetic_order": "none"}, "notes_on_the_results": {"notes": ["The remaining notes are on the crystal's structure and ground state.", "Another structure of this formula, one from the Materials Project in space group P4_122, lies 21 meV per atom below the crystal."]}, "run_times": {"this_property": ["r²SCAN single point with electric field gradients (14 atoms, 300 k-points): 11 s on 4 vCPUs (AMD EPYC)."]}}